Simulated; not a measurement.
{"formula": "CuIn3Sb2Te2", "space_group": "P-4m2", "property": "Raman spectrum", "method": {"name": "harmonic modes at Γ, from force constants by displacements in r²SCAN+rVV10, and Born charges and Raman tensors by perturbation theory in r²SCAN, with Placzek's formula for a powder's areas at 532 nm and 300 K, off resonance", "program": "The DFT code, with our own scripts for the modes, their symmetries and their areas", "known_error": "In our tests on 40 insulators, half of 110 measured Raman lines were met within 1.4%, and nine in ten within 7%."}, "notes": ["Strongest means of largest area. Widths aren't calculated, and a narrow line may stand taller.", "Only a few kinds of bond are examined in naming a mode's motion, so it may also stretch others.", "The values leave out spin–orbit coupling.", "The remaining notes are on the crystal's structure and ground state.", "r²SCAN+rVV10 puts Cu's and Ag's filled d levels too high, so such a compound's gap is typically 0.6 to 1.1 eV too narrow, and can close.", "With spin–orbit coupling a gap in r²SCAN+rVV10 is usually too narrow, so it needn't be nearer the real one than the gap without."], "caution": "Some of these results are doubtful; see the notes after them.", "values": {"lines_allowed_by_symmetry": 14, "strongest_line_cm-1": null, "strongest_line_percent_of_area": null, "strongest_line_efficiency_1e-9_per_cm_per_sr": null, "total_efficiency_1e-9_per_cm_per_sr": null, "lines": [{"frequency_cm-1": 34, "symmetry": "E", "area_percent_of_strongest": null, "kinetic_energy_and_motion": "In 51%, Sb 41%"}, {"frequency_cm-1": 37, "symmetry": "E", "area_percent_of_strongest": null, "kinetic_energy_and_motion": "In 39%, Sb 25%, Te 25%"}, {"frequency_cm-1": 48, "symmetry": "E", "area_percent_of_strongest": null, "kinetic_energy_and_motion": "Te 47%, In 34%, Cu 18%"}, {"frequency_cm-1": 82, "symmetry": "A1", "area_percent_of_strongest": null, "kinetic_energy_and_motion": "In 43%, Te 36%, Sb 21%"}, {"frequency_cm-1": 88, "symmetry": "B2", "area_percent_of_strongest": null, "kinetic_energy_and_motion": "Te 28%, Sb 25%, Cu 25%"}, {"frequency_cm-1": 132, "symmetry": "B2", "area_percent_of_strongest": null, "kinetic_energy_and_motion": "Cu 67%, Te 19%; stretches Cu–Te"}, {"frequency_cm-1": 144, "symmetry": "A1", "area_percent_of_strongest": null, "kinetic_energy_and_motion": "Sb 52%, Te 46%"}, {"frequency_cm-1": 155, "symmetry": "E", "area_percent_of_strongest": null, "kinetic_energy_and_motion": "Te 46%, In 30%, Cu 24%; stretches Cu–Te"}, {"frequency_cm-1": 159, "symmetry": "E", "area_percent_of_strongest": null, "kinetic_energy_and_motion": "Te 49%, Cu 36%; stretches Cu–Te"}, {"frequency_cm-1": 168, "symmetry": "B2", "area_percent_of_strongest": null, "kinetic_energy_and_motion": "In 74%, Te 25%"}, {"frequency_cm-1": 177, "symmetry": "E", "area_percent_of_strongest": null, "kinetic_energy_and_motion": "Sb 55%, In 45%"}, {"frequency_cm-1": 180, "symmetry": "E", "area_percent_of_strongest": null, "kinetic_energy_and_motion": "Sb 51%, In 49%"}, {"frequency_cm-1": 185, "symmetry": "B2", "area_percent_of_strongest": null, "kinetic_energy_and_motion": "In 52%, Sb 47%"}, {"frequency_cm-1": 187, "symmetry": "A1", "area_percent_of_strongest": null, "kinetic_energy_and_motion": "In 56%, Sb 27%, Te 17%"}], "optical_modes_by_where_symmetry_allows_them": {"Raman": "3A1", "Raman and infrared": "4B2 + 7E"}, "mean_electronic_permittivity": null}, "structure": {"cell": {"a": 4.518, "c": 12.637}, "sites": [["Cu", "1a", 0, 0, 0], ["In", "1d", 0, 0, 0.5], ["In", "2f", 0.5, 0.5, 0.2373], ["Sb", "2g", 0, 0.5, 0.3683], ["Te", "2g", 0, 0.5, 0.8983]], "relaxed_in": "r²SCAN+rVV10", "starting_structure": "a calculated one, made by putting other elements into a structure from the Materials Project or the Crystallography Open Database and relaxing it with the learned potential PET-OMat"}, "ground_state": {"method": "r²SCAN+rVV10", "program": "dft", "energy_above_hull_meV_per_atom": 13, "magnetic_order": "none"}, "notes_on_the_results": {"notes": ["In r²SCAN+rVV10 the crystal has almost no gap, so any laser would be in resonance.", "In r²SCAN+rVV10 the least direct gap is only 0.13 eV, under our limit of 0.3 eV, below which the response to a field may not be converged.", "In r²SCAN+rVV10 the least direct gap is only 0.13 eV, under our limit of 0.7 eV, below which a response of third order depends strongly on the gap, and may not be converged. So the lines' areas, the permittivity and any longitudinal frequency are unsettled, and nothing that rests on them counts as a value.", "Its lines under 50 cm⁻¹ aren't counted among the strongest, in the shares or in the efficiencies. They lie close to the laser's own line, and their areas go nearly as the inverse square of an unsure frequency. As calculated, and in percent of the strongest line above 50 cm⁻¹, those areas are 4 at 34, 9 at 37 and 20 at 48 cm⁻¹.", "By the unsettled areas, the line of largest area above 50 cm⁻¹, at 82 cm⁻¹ and of symmetry A1, has an efficiency of 62789 × 10⁻⁹ per cm and steradian, and 30% of the area of all the transverse lines above 50 cm⁻¹. Together, they have 208825 × 10⁻⁹ per cm and steradian.", "The line at 159 cm⁻¹ is 86% as strong as the strongest, so a small error could make them change places.", "In the vibration at 82 cm⁻¹, with the largest move of an atom taken as 0.1 Å, the first-order changes of length include +0.04 Å for Cu–Te (2.60 Å long) and −0.04 to −0.02 Å for In–Sb (2.80 to 2.81 Å long).", "For the three strongest lines above 50 cm⁻¹ by the unsettled areas, the sites with at least 15% of the kinetic energy are: In2 (43%), Te (36%) and Sb (21%) in the A1 line at 82 cm⁻¹; Te (49%) and Cu (36%) in the E line at 159 cm⁻¹; Sb (51%) and In2 (37%) in the E line at 180 cm⁻¹. An element's sites are numbered in the structure's order.", "With a least direct gap of only 0.13 eV in r²SCAN+rVV10, the Raman strengths are rough, and in our test a gap of 1.2 eV gave ZnO the wrong strongest line. They grow fast as a gap narrows, so any error in the gap shows in them, and a laser of 2.33 eV that is near the real gap, or above it, gives other strengths, by resonance.", "Polar modes are given at their transverse frequencies, with only the Raman area that is scattered within about 15 cm⁻¹ of those. Their longitudinal and oblique waves scatter at other frequencies, up to 193 cm⁻¹, and are left out of the lines, the total and the shares.", "A separate calculation of its harmonic spectrum, by frozen waves, found no imaginary mode at its own wavevectors."]}, "run_times": {"this_property": ["r²SCAN+rVV10 finite-difference Γ-point phonons with their ground state, 2 runs (8 atoms): 78 s (144 k-points) and 3.8 min (588 k-points) on 16 vCPUs (AMD EPYC).", "r²SCAN DFPT permittivity and Born charges with their ground state (8 atoms, 144 k-points, 1,125-point k-mesh for the density and further k-points of its own for the field's response): 95 s on 16 vCPUs (AMD EPYC).", "r²SCAN DFPT Raman tensors and χ⁽²⁾ with their ground state (8 atoms, 50 k-points, 1,536-point k-mesh for the density and further k-points of its own for the field's response): 24 min on 16 vCPUs (AMD EPYC).", "Together these used 8.1 vCPU-hours."]}}